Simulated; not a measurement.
{"formula": "Ra2Yb(BO3)2", "space_group": "C2/m", "property": "electric field gradients and quadrupole couplings", "method": {"name": "r²SCAN", "program": "dft", "known_error": "In our tests on 74 crystals, 83 quadrupole couplings of various elements lay typically 10% from the measured ones, and within 25% four times in five, though small ones can be far off."}, "notes": ["The gradients are for atoms at rest. Vzz is the tensor's principal value of largest size. A coupling is the size of eQVzz/h, for the isotope's tabulated quadrupole moment Q (Stone, IAEA, INDC(NDS)-0833, 2021). A site's number counts its element's sites in the structure's order.", "Spin–orbit coupling is left out, which can move the gradients at and beside Yb. In our tests it moved some heavy elements' by next to nothing, and Bi's in Bi₂Se₃ by over half.", "We haven't compared a gradient at Ra with measurement, so the known error doesn't cover it.", "The remaining notes are on the crystal's structure and ground state.", "Nearly all the compounds of Ra from which the hull is built are copies of like elements' compounds, so a missing competing phase is likelier than usual.", "r²SCAN binds trivalent Yb too weakly, by about 0.6 eV for each Yb atom beyond its usual error, and divalent YbCl₂ by 0.4, in our tests against measurement."], "caution": "Some of these results are doubtful; see the notes after them.", "structure": {"cell": {"a": 9.862, "b": 5.543, "c": 6.782, "beta": 119.33}, "sites": [["Ra", "4i", 0.2142, 0, 0.6828], ["Yb", "2a", 0, 0, 0], ["B", "4i", 0.4301, 0, 0.2386], ["O", "4i", 0.2748, 0, 0.1828], ["O", "8j", 0.0077, 0.2835, 0.2615]], "relaxed_in": "r²SCAN", "starting_structure": "a guess, made by putting other elements into another crystal's structure, with its cell estimated from like compounds, by learned potentials and a fit to DFT's volumes"}, "values": {"sites": {"Ra": {"Vzz_1e21_V_per_m2": 34.2, "asymmetry": 0.04}, "Yb": {"Vzz_1e21_V_per_m2": null}, "B": {"Vzz_1e21_V_per_m2": 2.58, "asymmetry": 0.02, "Vzz_axis": "at 89° to its shortest bond (to O)", "isotope": "11B", "quadrupole_coupling_size_MHz": 2.53, "highest_NQR_line_MHz": 1.27}, "O1": {"Vzz_1e21_V_per_m2": -6.15, "asymmetry": 0.64, "isotope": "17O", "quadrupole_coupling_size_MHz": 3.81, "highest_NQR_line_MHz": 1.07}, "O2": {"Vzz_1e21_V_per_m2": -5.99, "asymmetry": 0.69, "isotope": "17O", "quadrupole_coupling_size_MHz": 3.71, "highest_NQR_line_MHz": 1.03}}}, "ground_state": {"method": "r²SCAN", "program": "dft", "energy_above_hull_meV_per_atom": 0, "magnetic_order": "none"}, "notes_on_the_results": {"notes": ["In 10²¹ V/m², Vzz comes out as −7.07 (asymmetry 0.34) at Yb. That isn't given as a value, since the f shell may be partly filled, and this calculation can't be relied on for which of its orbitals are filled.", "By Löwdin's projections, B's p orbital along the axis of Vzz holds 0.56 electrons, and the two across it 0.65 each on average. These counts move charge from anions to cations, so they compare only between sites with like neighbours, and to about 0.03 electron. In our tests an imbalance of under 0.2 electron followed the gradient poorly.", "At Ra, O1 and O2, a coarser mesh of k-points may change the gradient by up to a quarter, or by 0.04 × 10²¹ V/m² where it is small.", "The remaining notes are on the crystal's structure and ground state.", "r²SCAN puts ytterbium's filled 4f states too high, which often closes a gap. In that functional the crystal's electrons nearly fill whole bands, so the real one may well be a semiconductor.", "Spin–orbit coupling takes the ground state's density of states at the Fermi level from 0.10 to 0.00 per eV per atom."]}, "run_times": {"this_property": ["r²SCAN single point with electric field gradients, 2 runs (11 atoms): 39 s (567 k-points) and 84 s (1,152 k-points) on 16 vCPUs (Intel Xeon).", "r²SCAN single point (11 atoms, 567 k-points): 79 s on 16 vCPUs (Intel Xeon).", "Together these used 54 vCPU-minutes."]}}